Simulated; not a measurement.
{"formula": "Ba2Nb5O9", "space_group": "P4/mmm", "property": "electron–phonon coupling and superconductivity", "method": {"name": "Harmonic phonons and their coupling to the electrons by linear response in r²SCAN, without spin–orbit coupling, and then the isotropic Eliashberg equations, with an assumed μ* of 0.13, the conventional value (arXiv:cond-mat/9604124), which we take at the phonons' root mean square energy", "program": "dft", "known_error": "In our tests on 39 superconductors it gave 0.3 to 5.5 times the measured transition temperature, and typically 1.3 times, on 20 its λ was typically 1.5 times the value inferred from experiment, and a few metals that hardly superconduct, or don't, got transitions of up to 12 K."}, "notes": ["The mesh of phonons stands for a supercell 12 Å wide. The electrons' smearing of 0.4 eV, with which the phonons were calculated, can hide a weak charge-density wave. For the sums over the Fermi surface, the phonons and their coupling were interpolated onto a much denser mesh.", "A transition temperature of zero means that none was found down to 0.1 K."], "caution": "Some of these results are doubtful; see the notes after them.", "values": {"electron_phonon_coupling_lambda": 0.21, "lambda_by_the_element_that_moves": {"Ba": 0.01, "Nb": 0.09, "O": 0.11}, "three_lowest_branches_share_of_lambda_percent": 3, "most_strongly_coupled_share_of_the_zone_that_gives_half_of_lambda_percent": 41, "superconducting_temperature_K": 0.0, "superconducting_temperature_at_other_mu_star_K": {"0.10": 0, "0.16": 0}, "superconducting_temperature_anisotropic_K": 1.7, "sommerfeld_coefficient_with_phonon_enhancement_mJ_per_K2_per_mol_of_formula_units": 6.6, "states_of_both_spins_at_fermi_level_per_eV_per_atom": 0.15, "plasma_energy_eV": 3.1, "root_mean_square_fermi_speed_1e6_m_per_s": 0.58, "coupling_weighted_logarithmic_mean_phonon_energy_meV": 33, "coupling_weighted_root_mean_square_phonon_energy_meV": 42, "lambda_times_mean_square_phonon_energy_meV2": 360, "phonon_energy_below_which_half_of_lambda_lies_meV": 32, "highest_phonon_energy_meV": 84}, "structure": {"cell": {"a": 4.179, "c": 12.246}, "sites": [["Ba", "2g", 0, 0, 0.1681], ["Nb", "1c", 0.5, 0.5, 0], ["Nb", "2e", 0, 0.5, 0.5], ["Nb", "2h", 0.5, 0.5, 0.337], ["O", "1b", 0, 0, 0.5], ["O", "2f", 0, 0.5, 0], ["O", "2h", 0.5, 0.5, 0.1606], ["O", "4i", 0, 0.5, 0.3273]], "relaxed_in": "r²SCAN", "starting_structure": "a measured one from the Crystallography Open Database"}, "ground_state": {"method": "r²SCAN", "program": "dft", "energy_above_hull_meV_per_atom": 0, "magnetic_order": "none"}, "notes_on_the_results": {"notes": ["The anisotropic transition temperature is from equations that let the gap vary over the Fermi surface, and follow the density of states away from the Fermi level. Its large difference from the isotropic one may rest on the coupling between a few states, which the mesh may not resolve.", "With an eighth of the points on the mesh for the Fermi surface, λ comes out within 1%. The full mesh's density of states is within 3% of the converged one. The phonons' own mesh wasn't refined. The phonons were calculated directly at none of the wavevectors that would double the primitive cell, so an instability there could be missed."]}, "run_times": {"this_property": ["r²SCAN single point, 2 runs (16 atoms): 9 s (50 k-points) and 41 s (392 k-points) on 4 vCPUs.", "r²SCAN relaxation (16 atoms, 243 k-points, 3 steps): 17 s on 4 vCPUs (Intel Xeon 6975P-C).", "r²SCAN DFPT electron–phonon coupling with its ground state, Boltzmann resistivity and Eliashberg equations (16 atoms, 243 k-points, 9-point q-mesh, 4,608-point fine k- and q-mesh): 2.7 h on 60 vCPUs (Intel Xeon).", "Together these used 160 vCPU-hours."]}}